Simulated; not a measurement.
{"formula": "CsNpCl6", "space_group": "R-3m", "property": "Bader charges", "method": {"name": "r²SCAN+U (U = 1 eV on Np), with Bader's analysis of the density", "program": "our DFT code", "known_error": "In our tests on over 100 crystals, our DFT code's and VASP's mean charges of an element differed by 0.01 e in the median, and by about 0.3 e at most, in perchlorates, where our DFT code's match a calculation with all the electrons."}, "notes": ["A Bader charge is not an oxidation state: in a salt it's usually smaller, and in an alloy it also counts how the atoms share the space.", "Our own script averages the atoms' charges, and gives any maximum of the density on a bond between two like atoms of a non-metal or metalloid to those atoms.", "The values leave out spin–orbit coupling.", "The remaining notes are on the crystal's structure and ground state.", "The ground state's moments on neptunium are the spins alone, without the orbital moments that spin–orbit coupling brings. The real moments on neptunium, and their order, may be quite different, or they may vanish.", "r²SCAN+U can choose the wrong magnetic order, or give one to a crystal that really has none."], "caution": "The crystal's structure or ground state is in some doubt; see the notes after the results.", "structure": {"cell": {"a": 10.029, "c": 9.249}, "sites": [["Cs", "3a", 0, 0, 0], ["Np", "3b", 0, 0, 0.5], ["Cl", "18h", 0.1178, 0.8822, 0.66]], "relaxed_in": "r²SCAN+U (U = 1 eV on Np)", "starting_structure": "a calculated one from the Alexandria database"}, "values": {"mean_charges_e": {"Cs": 0.91, "Np": 2.41, "Cl": -0.55}, "mean_basin_volumes_Å3": {"Cs": 39.4, "Np": 17.0, "Cl": 35.0}}, "ground_state": {"method": "r²SCAN+U", "program": "our DFT code", "energy_above_hull_meV_per_atom": 17, "magnetic_order": "antiferromagnetic"}, "notes_on_the_results": {"notes": ["The remaining notes are on the crystal's structure and ground state.", "An order of the f orbitals strains the crystal by up to 0.7% and shifts atoms by up to 0.01 Å, which is averaged out in the structure that is given."]}, "run_times": {"this_property": ["Our DFT code, r²SCAN+U single point with Bader charges (16 atoms, 96 k-points, spin-polarised): 92 s on 16 vCPUs (AMD EPYC)."]}}